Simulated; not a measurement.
{"formula": "RbMgVO4", "space_group": "F-43m", "property": "orbital make-up of the electronic states", "method": {"name": "r²SCAN, with Löwdin's projections of the states", "program": "our DFT code", "known_error": "In our tests on 61 crystals, our DFT code and VASP agreed within 0.05 eV on a centre and 1 point on a share nine times in ten, but another choice of orbitals often changes a share by 10 to 60% of itself, and typically moves a centre by 0.1 eV, or by 0.3 for an early metal's d and 0.7 for a metal's p."}, "notes": ["Our DFT code projects the states on free atoms' orbitals, made orthogonal by Löwdin's method, and our own script averages over energy, so counts and shares are approximate.", "A shell's centre is the mean energy of the middle 80% of its filled states, over all its element's atoms, and its marks are the means around their 10% and 90% points. Its count includes its share of the bonds, so a formally empty shell has one too.", "What a shell has below the lowest energy that is counted, as in the 2s bands of N, O and F, is left out, so its count can be short.", "Energies are from the valence-band top, and states are counted down to −12 eV, or −17 for Rb 4p. A shell may have gaps between its marks, so its centre is a mean and needn't be a level. Weight in a distant band can pull a mark far out, and the centre too.", "The shares of the highest filled and the lowest empty state are means over any states that are degenerate with them. Those within 0.3 eV can differ, since a flatter band nearby can outweigh that state.", "The rest of the states lies in shells that aren't named, such as most elements' outer s, or in no orbital, as between the atoms. Most metals' empty p shells aren't projected on, so their neighbours' counts and shares take in part of that weight.", "These states are calculated without spin–orbit coupling, which would split Rb 4p.", "The remaining notes are on the crystal's structure and ground state.", "In a chromate or an alkali metal's vanadate, the gap in r²SCAN can be too wide, as four were by 15 to 23% in our tests."], "values": {"filled_shells": {"Rb 4p": {"electrons_per_atom": 6.0, "centre_eV": -9.55, "lower_mark_eV": -9.6, "upper_mark_eV": -9.5}, "V 3d": {"electrons_per_atom": 2.9, "centre_eV": -2.87, "lower_mark_eV": -3.6, "upper_mark_eV": -2.3}, "O 2p": {"electrons_per_atom": 5.1, "centre_eV": -1.74, "lower_mark_eV": -3.3, "upper_mark_eV": -0.3}}, "shares_within_0.3_eV_of_the_valence_band_top_percent": {"O 2p": 99, "the rest": 1}, "shares_within_0.3_eV_of_the_conduction_band_bottom_percent": {"V 3d": 66, "O 2p": 25, "the rest": 9}, "shares_of_the_highest_filled_state_percent": {"O 2p": 99, "the rest": 1}, "shares_of_the_lowest_empty_state_percent": {"V 3d": 66, "O 2p": 20, "the rest": 15}}, "structure": {"cell": {"a": 8.326}, "sites": [["Rb", "4a", 0, 0, 0], ["Mg", "4c", 0.25, 0.25, 0.25], ["V", "4b", 0.5, 0.5, 0.5], ["O", "16e", 0.382, 0.382, 0.382]], "relaxed_in": "r²SCAN", "starting_structure": "a calculated one from the Alexandria database"}, "ground_state": {"method": "r²SCAN", "program": "our DFT code", "energy_above_hull_meV_per_atom": 52, "magnetic_order": "none"}, "notes_on_the_results": {"notes": ["The highest energy at which Rb 4p holds most of the states is −9.48 eV, and the next band begins 5.65 eV above that."]}, "run_times": {"this_property": ["Our DFT code, r²SCAN single point with density of states (7 atoms, 5×5×5 k-mesh, 12×12×12 k-mesh for the density of states): 25 s on 4 vCPUs (Intel Xeon)."]}}